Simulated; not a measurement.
{"formula": "Y2NiCu4Ga3", "space_group": "P-4m2", "property": "optical response and colour of a metal", "method": {"name": "r²SCAN", "program": "dft", "known_error": "In our tests on 21 metals, its reflectance near 633 nm missed the measured one by 4 percentage points in the median, but by 19 to 28 in copper, TiN and AuAl₂, and in an earlier test by 38 in VN."}, "notes": ["The spectrum is that of independent particles, without local fields or spin–orbit coupling. The free electrons' damping isn't calculated, but taken as 0.1 eV. The transitions between bands are smeared by 0.1 eV, and their lifetimes, which would smooth peaks and dips, are left out.", "A reflectance is a flat surface's at normal incidence, and the colour is that of its mirror reflection in daylight. They and ε are means over polarisations. The film is free-standing and has that mean ε, and the sunlight is AM1.5G. The sphere is far smaller than the wavelength, and a value for a range is a mean over photon energy.", "r²SCAN puts the filled d bands of Cu too high, so any transitions from them begin too low, in a true metal by some tenths of an eV.", "The lowest plasmon is taken as the first energy at which ε₁ rises through zero with an ε₂ under 2, or under 5 if that zero is sharp. The strongest peak of energy loss can lie far higher. Over 8 eV ε₁ often grazes zero, so the plasmon can be many eV wide, and another zero could have counted. Its energy hasn't been tested against measurement."], "structure": {"cell": {"a": 4.03, "c": 10.065}, "sites": [["Y", "2g", 0, 0.5, 0.2442], ["Ni", "1a", 0, 0, 0], ["Cu", "1c", 0.5, 0.5, 0.5], ["Cu", "1d", 0, 0, 0.5], ["Cu", "2g", 0, 0.5, 0.8691], ["Ga", "1b", 0.5, 0.5, 0], ["Ga", "2g", 0, 0.5, 0.6327]], "relaxed_in": "r²SCAN", "starting_structure": "a calculated one from the Alexandria database"}, "values": {"unscreened_plasma_energy_of_free_electrons_eV": 5.13, "least_unscreened_plasma_energy_over_polarisations_eV": 3.87, "polarisation_of_plasmon_and_onset": "across c", "lowest_plasmon_eV": 14.0, "interband_onset_eV": null, "reflectance_percent": {"450 nm": 46, "550 nm": 64, "633 nm": 70, "650 nm": 70}, "permittivity_at_633_nm": {"ε1": -11, "ε2": 11}, "interband_ε2": {"0.5 eV": 107, "0.75 eV": 55, "1 eV": 34, "1.25 eV": 22, "1.5 eV": 15, "2 eV": 11, "3 eV": 6.1, "5 eV": 7.9}, "plasmonic_quality_−ε1/ε2_at_633_nm": 0.99, "colour_CIELAB": {"L*": 84, "a*": -1, "b*": 16, "C*": 16}, "sunlight_absorbed_by_an_opaque_piece_percent": 30, "daylight_through_a_10_nm_film_percent": 40, "width_of_hyperbolic_range_eV": 0.0, "absorption_of_a_small_sphere_in_water_um2_per_um3": {"400 to 700 nm": 31, "700 to 1350 nm": 3.9}, "mean_interband_ε2_from_800_to_2500_nm": 40}, "ground_state": {"method": "r²SCAN", "program": "dft", "energy_above_hull_meV_per_atom": 92, "magnetic_order": "none"}, "notes_on_the_results": {"notes": ["The free electrons' plasma energy is 5.13 eV (5.7 across c and 3.9 along c). The plasmon is given for light polarised across c, where the crystal conducts best. That polarisation's ε₁ first rises through zero at 3.11 eV, but with an ε₂ of 6.4 that is too damped to count as a plasmon. The lowest zero that is sharp, or has little loss, is the plasmon at 14.00 eV.", "Up to 8 eV, the mean ε₂ of the transitions between bands has a local peak of 8.9 at 4.5 eV. For light polarised across c, the ε₂ of the transitions between bands is already over 1 at 0.3 eV, the lowest energy that is looked at, so no onset is given. A clear window, in which it stays under 1 just above the plasmon, is looked for only where the plasmon lies under 5 eV.", "At 633 nm, depending on the polarisation, it reflects 71% across c and 67% along c, a contrast of 4 points.", "Between 0.5 and 5 eV, a small sphere of it in water absorbs with its most prominent peak at 2.73 eV, where its cross-section for each volume is 52 μm² per μm³ and ε is −2.9 + 5.4i for the polarisation that absorbs most. The sphere's plasmon needs ε₁ near −3.5 and a small ε₂.", "From 4.05 eV to 4.48 eV, ε₁ is negative for one polarisation and positive for another. But to count as hyperbolic it has to be larger in size than ε₂ in both, and no such range is 0.05 eV wide. Within that stretch it comes nearest at 4.20 eV, where ε is 0.68 + 8.6i across c and −0.39 + 8.9i along c."]}, "run_times": {"this_property": ["r²SCAN single point with independent-particle optics (10 atoms, 384 k-points, 192-point k-mesh for the optics, 147 bands, k·p interpolation between the k-points): 1.9 min on 4 vCPUs (Intel Xeon)."]}}